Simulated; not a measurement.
{"material": "Al(111) on YF₃(111) (β-YF₃ structure)", "family": "metal films on oxides and halides", "design": {"metal": "Al(111)", "substrate": "YF3(111)"}, "interface": "Al(111) on YF₃(111) (β-YF₃ structure)", "metal_structure": "fcc", "model": "A clean film on a clean face, at 0 K. It is strained to a common cell with at least six of its atoms to a layer, and never to a smaller one or a multiple of that, even where the two lattices match, so it usually meets the face at many different sites. The work of adhesion is the work to part them, or twice the metal's surface energy if that is less. The contact angle follows from it by the Young–Dupré equation.", "method": "r²SCAN+rVV10 with PAW at 450 eV, in the DFT code. The learned potential PET-MAD searched for the face's reconstruction and the film's placing, and DFT relaxed the lowest that it found, with the ceramic's lower half held and the film's outer layers rigid. There is no dipole correction. Each material's crystal and surface energy, and an insulator's band edges, were calculated once beforehand, and aren't among this design's timed runs.", "check_against_measurements": {"summary": "The work of adhesion was compared with published wetting, mostly read at second hand (Harding 1970, Ogino 1973, Li 1992, Gladkikh 2015, and others). Nearly all is of liquid drops, whose works were divided by 0.78, the median ratio of the liquids' measured tensions to the calculated surface energies. On 46 pairs, changes were 0.73 J/m² off, against 0.84 for predicting none, but changes of substrate alone were no better than predicting none, and Fe, Co and Ni on silica came out about 1 J/m² too low. So the least change is supported only for a change of metal. A single contact angle, fitted to all pairs, does better, at 0.60. Pairs that reacted in the laboratory were left out, though some are allowed here, such as Ti on MgO. The angle was not scored, and the height and the barrier are unchecked. Three pairs that were found later, on Y₂O₃ and BaTiO₃, were missed by 0.4 to 0.6 J/m², and leave those figures nearly as they are. Only 16 of the listed crystals were compared, so the rest are unchecked, as are films of Sb, Bi and compounds.", "properties": {"work of adhesion": {"bar": "missed, with an error in a change of 0.73 J/m² where at most 0.45 was allowed, and 73% of signs right where 80% were needed", "least_change_taken_as_resolved": "0.8 J/m²"}}, "failed": {"a work of adhesion's change between two substrates": "an error in a change of 0.68 J/m², against a bar of 0.45 and 0.60 for predicting no change"}}, "known_limit": "The work to part is the strained film's, while the metal's surface energy is the unstrained one. The contact angle, the cap on the work of adhesion and any interface energy therefore mix the two, and may be biased where the strain changes the film's area by over 5%, as it does in this cell. The size of that bias wasn't calculated.", "work_of_adhesion_J_per_m2": 0.5, "work_to_part_J_per_m2": 0.5, "work_to_part_before_sides_relax_J_per_m2": 0.93, "work_to_part_by_PET_MAD_J_per_m2": 0.44, "given_back_as_sides_relax_J_per_m2": {"film": 0.07, "ceramic": 0.36}, "contact_angle_degrees": 121, "metal_surface_energy_J_per_m2": 1.03, "ceramic_surface_energy_mean_of_both_faces_J_per_m2": 0.97, "first_layer_above_highest_ceramic_atom_angstrom": 1.85, "first_layer_to_nearest_ceramic_atom": {"Al–F": {"least_angstrom": 1.86, "mean_angstrom": 2.74, "film_atoms": 16, "film_atoms_near_the_least": 6, "near_means_within_angstrom": 0.35}, "Al–Y": {"least_angstrom": 3.12, "mean_angstrom": 3.65, "film_atoms": 16, "film_atoms_near_the_least": 5, "near_means_within_angstrom": 0.35}}, "in_the_top_angstrom_of_a_cell_of_the_bare_face": "4 F", "area_angstrom2": 119.0, "film_principal_strains": [0.0607, 0.0179], "angle_as_laid_between_film_shortest_in_plane_bond_and_face_shortest_repeat_degrees": 19.6, "k_mesh": [4, 2, 1], "electron_barrier_with_HSE06_edges_eV": 3.1, "ceramic_HSE06_gap_on_its_mesh_eV": 10.32, "barrier_range_over_the_middle_atoms_eV": 0.68, "barrier_definition": "The bulk's HSE06 conduction edge, lined up on the electrostatic potential at the slab's middle atoms, less the slab's r²SCAN+rVV10 Fermi level. The range is the span of those atoms' line-ups. That span is between single sites of a thin, relaxed slab, and isn't the mean's error. In 173 test designs the innermost atoms alone moved the mean by at most about 0.25 eV.", "bulk_HSE06_and_r2SCAN_edges_seconds_on_16_CPUs": 31, "crystals": ["YF₃ is indexed in Pnma, with a = 6.364 Å, b = 6.838 Å, c = 4.347 Å, as DFT relaxed it. It started from the Crystallography Open Database's entry 4124705, which PET-MAD relaxed first."], "structure_relaxed_by_PET_MAD": {"cell_angstrom": [[7.707, 0.0, 0.0], [-2.804, 15.446, 0.0], [0.0, 0.0, 29.211]], "elements": ["F", "F", "F", "F", "F", "F", "F", "F", "Y", "Y", "F", "F", "F", "F", "Y", "Y", "Y", "Y", "F", "F", "F", "F", "Y", "Y", "F", "F", "F", "F", "F", "F", "F", "F", "F", "F", "F", "F", "F", "F", "F", "F", "Y", "Y", "F", "F", "F", "F", "Y", "Y", "Y", "Y", "F", "F", "F", "F", "Y", "Y", "F", "F", "F", "F", "F", "F", "F", "F", "F", "F", "F", "F", "F", "F", "F", "F", "Y", "Y", "F", "F", "F", "F", "Y", "Y", "Y", "Y", "F", "F", "F", "F", "Y", "Y", "F", "F", "F", "F", "F", "F", "F", "F", "Al", "Al", "Al", "Al", "Al", "Al", "Al", "Al", "Al", "Al", "Al", "Al", "Al", "Al", "Al", "Al", "Al", "Al", "Al", "Al", "Al", "Al", "Al", "Al", "Al", "Al", "Al", "Al", "Al", "Al", "Al", "Al", "Al", "Al", "Al", "Al", "Al", "Al", "Al", "Al", "Al", "Al", "Al", "Al", "Al", "Al", "Al", "Al", "Al", "Al", "Al", "Al", "Al", "Al", "Al", "Al", "Al", "Al", "Al", "Al", "Al", "Al", "Al", "Al"], "positions_angstrom": [[-0.987, 6.795, 5.5], [1.465, 14.518, 5.5], [1.054, 1.328, 5.818], [3.506, 9.052, 5.818], [6.737, 3.662, 6.091], [1.482, 11.386, 6.091], [4.523, 5.338, 6.112], [-0.733, 13.062, 6.112], [4.762, 7.451, 6.529], [-0.494, 15.174, 6.529], [2.615, 3.462, 6.693], [5.067, 11.185, 6.693], [4.141, 1.261, 6.56], [-1.115, 8.984, 6.56], [0.454, 7.324, 7.004], [2.905, 15.047, 7.004], [4.776, 3.373, 7.166], [-0.479, 11.096, 7.166], [6.476, 1.601, 7.388], [1.22, 9.324, 7.388], [2.681, 6.955, 7.369], [-2.574, 14.678, 7.369], [0.62, 2.959, 7.475], [3.072, 10.682, 7.475], [0.86, 5.274, 7.773], [3.312, 12.997, 7.773], [6.22, 6.739, 8.098], [0.965, 14.462, 8.098], [2.011, 1.221, 8.188], [4.463, 8.944, 8.188], [6.459, 3.982, 8.595], [1.204, 11.705, 8.595], [4.11, 4.926, 8.676], [-1.146, 12.649, 8.676], [0.817, 7.484, 9.17], [3.269, 15.207, 9.17], [4.42, 2.166, 9.217], [-0.836, 9.89, 9.217], [1.962, 3.548, 9.325], [4.414, 11.272, 9.325], [2.243, 5.787, 9.659], [4.695, 13.51, 9.659], [0.08, 1.859, 9.786], [2.531, 9.582, 9.786], [4.093, 7.111, 9.885], [-1.162, 14.834, 9.885], [5.788, 5.578, 10.058], [0.533, 13.301, 10.058], [2.252, 1.563, 10.391], [4.724, 9.293, 10.362], [-1.285, 7.745, 10.655], [1.157, 15.47, 10.642], [0.292, 5.249, 10.732], [2.749, 12.982, 10.737], [5.815, 1.4, 10.742], [0.581, 9.108, 10.758], [6.082, 3.603, 11.145], [0.869, 11.318, 11.152], [3.663, 4.961, 11.296], [-1.545, 12.722, 11.294], [1.947, 7.341, 11.361], [4.387, 15.072, 11.33], [3.956, 2.256, 11.804], [-1.27, 9.993, 11.762], [1.605, 3.147, 12.044], [4.107, 10.881, 11.972], [6.095, 5.876, 12.334], [0.868, 13.611, 12.382], [1.83, 0.421, 12.489], [4.26, 8.182, 12.391], [7.152, 1.872, 12.644], [1.951, 9.597, 12.725], [-0.277, 4.138, 12.908], [2.251, 11.848, 12.877], [5.344, 0.157, 13.168], [0.121, 7.876, 13.112], [1.583, 5.469, 13.198], [4.097, 13.168, 13.164], [3.377, 3.873, 13.298], [-1.818, 11.597, 13.279], [2.281, 7.538, 13.547], [4.716, 15.262, 13.487], [3.961, 6.022, 13.874], [-1.29, 13.806, 14.003], [5.471, 3.631, 13.797], [0.28, 11.433, 13.773], [5.8, 7.526, 13.859], [0.576, 15.168, 14.018], [3.286, 1.901, 14.331], [-1.681, 9.635, 14.242], [1.026, 3.668, 14.767], [3.949, 11.145, 14.634], [-0.923, 5.718, 14.786], [1.895, 13.228, 14.734], [0.785, 1.005, 15.014], [3.889, 8.292, 14.956], [4.782, 13.756, 17.014], [9.636, 12.875, 16.627], [6.99, 11.741, 16.992], [5.44, 16.584, 16.853], [2.66, 15.716, 16.931], [7.582, 14.68, 17.082], [3.196, 18.499, 17.024], [8.158, 17.611, 16.993], [3.66, 21.28, 16.699], [8.615, 20.473, 16.955], [5.968, 19.4, 16.628], [3.963, 24.249, 16.991], [1.241, 23.536, 16.86], [6.302, 22.398, 16.865], [1.365, 26.534, 16.528], [6.528, 25.419, 16.972], [6.53, 13.365, 19.209], [3.813, 12.398, 19.17], [8.821, 11.484, 19.188], [7.026, 16.313, 19.211], [4.297, 15.349, 19.199], [9.318, 14.321, 19.171], [4.816, 18.231, 19.187], [2.053, 17.247, 19.21], [5.206, 21.085, 19.101], [2.52, 20.157, 19.175], [7.474, 19.217, 19.188], [5.637, 23.962, 19.175], [2.896, 23.002, 19.178], [7.914, 22.095, 19.137], [3.271, 25.901, 19.187], [0.6, 25.023, 19.129], [8.244, 13.04, 21.408], [5.528, 12.074, 21.408], [2.814, 11.109, 21.408], [8.681, 15.936, 21.408], [5.966, 14.97, 21.408], [3.251, 14.005, 21.408], [6.404, 17.867, 21.408], [3.689, 16.901, 21.408], [6.842, 20.763, 21.408], [4.127, 19.797, 21.408], [1.412, 18.832, 21.408], [7.279, 23.659, 21.408], [4.564, 22.694, 21.408], [1.849, 21.728, 21.408], [5.002, 25.59, 21.408], [2.287, 24.624, 21.408], [4.915, 13.683, 23.711], [9.908, 12.718, 23.711], [7.193, 11.752, 23.711], [5.353, 16.579, 23.711], [2.638, 15.614, 23.711], [7.63, 14.648, 23.711], [3.076, 18.51, 23.711], [8.068, 17.545, 23.711], [3.513, 21.406, 23.711], [8.506, 20.441, 23.711], [5.791, 19.476, 23.711], [3.951, 24.302, 23.711], [1.236, 23.337, 23.711], [6.228, 22.372, 23.711], [1.674, 26.233, 23.711], [6.666, 25.268, 23.711]]}, "structure_relaxed_by_DFT": {"cell_angstrom": [[7.707, 0.0, 0.0], [-2.804, 15.446, 0.0], [0.0, 0.0, 29.211]], "elements": ["F", "F", "F", "F", "F", "F", "F", "F", "Y", "Y", "F", "F", "F", "F", "Y", "Y", "Y", "Y", "F", "F", "F", "F", "Y", "Y", "F", "F", "F", "F", "F", "F", "F", "F", "F", "F", "F", "F", "F", "F", "F", "F", "Y", "Y", "F", "F", "F", "F", "Y", "Y", "Y", "Y", "F", "F", "F", "F", "Y", "Y", "F", "F", "F", "F", "F", "F", "F", "F", "F", "F", "F", "F", "F", "F", "F", "F", "Y", "Y", "F", "F", "F", "F", "Y", "Y", "Y", "Y", "F", "F", "F", "F", "Y", "Y", "F", "F", "F", "F", "F", "F", "F", "F", "Al", "Al", "Al", "Al", "Al", "Al", "Al", "Al", "Al", "Al", "Al", "Al", "Al", "Al", "Al", "Al", "Al", "Al", "Al", "Al", "Al", "Al", "Al", "Al", "Al", "Al", "Al", "Al", "Al", "Al", "Al", "Al", "Al", "Al", "Al", "Al", "Al", "Al", "Al", "Al", "Al", "Al", "Al", "Al", "Al", "Al", "Al", "Al", "Al", "Al", "Al", "Al", "Al", "Al", "Al", "Al", "Al", "Al", "Al", "Al", "Al", "Al", "Al", "Al"], "positions_angstrom": [[-0.987, 6.795, 5.5], [1.465, 14.518, 5.5], [1.054, 1.328, 5.818], [3.506, 9.052, 5.818], [6.737, 3.662, 6.091], [1.482, 11.386, 6.091], [4.523, 5.338, 6.112], [-0.733, 13.062, 6.112], [4.762, 7.451, 6.529], [-0.494, 15.174, 6.529], [2.615, 3.462, 6.693], [5.067, 11.185, 6.693], [4.141, 1.261, 6.56], [-1.115, 8.984, 6.56], [0.454, 7.324, 7.004], [2.905, 15.047, 7.004], [4.776, 3.373, 7.166], [-0.479, 11.096, 7.166], [6.476, 1.601, 7.388], [1.22, 9.324, 7.388], [2.681, 6.955, 7.369], [-2.574, 14.678, 7.369], [0.62, 2.959, 7.475], [3.072, 10.682, 7.475], [0.86, 5.274, 7.773], [3.312, 12.997, 7.773], [6.22, 6.739, 8.098], [0.965, 14.462, 8.098], [2.011, 1.221, 8.188], [4.463, 8.944, 8.188], [6.459, 3.982, 8.595], [1.204, 11.705, 8.595], [4.11, 4.926, 8.676], [-1.146, 12.649, 8.676], [0.817, 7.484, 9.17], [3.269, 15.207, 9.17], [4.42, 2.166, 9.217], [-0.836, 9.89, 9.217], [1.962, 3.548, 9.325], [4.414, 11.272, 9.325], [2.243, 5.787, 9.659], [4.695, 13.51, 9.659], [0.08, 1.859, 9.786], [2.531, 9.582, 9.786], [4.093, 7.111, 9.885], [-1.162, 14.834, 9.885], [5.788, 5.578, 10.058], [0.533, 13.301, 10.058], [2.239, 1.561, 10.42], [4.723, 9.294, 10.385], [-1.294, 7.752, 10.6], [1.144, 15.472, 10.592], [0.28, 5.273, 10.653], [2.745, 12.998, 10.667], [5.8, 1.376, 10.801], [0.573, 9.087, 10.807], [6.101, 3.591, 11.107], [0.891, 11.307, 11.111], [3.645, 4.942, 11.25], [-1.553, 12.702, 11.249], [1.977, 7.348, 11.329], [4.415, 15.073, 11.325], [3.93, 2.284, 11.758], [-1.279, 10.025, 11.71], [1.564, 3.159, 11.998], [4.093, 10.894, 11.93], [6.087, 5.88, 12.264], [0.87, 13.592, 12.321], [1.828, 0.45, 12.434], [4.279, 8.206, 12.356], [7.13, 1.875, 12.663], [1.958, 9.592, 12.698], [-0.306, 4.148, 12.915], [2.249, 11.838, 12.875], [5.307, 0.16, 12.966], [0.098, 7.909, 12.951], [1.544, 5.5, 13.095], [4.076, 13.171, 13.102], [3.302, 3.88, 13.303], [-1.845, 11.606, 13.28], [2.256, 7.544, 13.558], [4.658, 15.264, 13.535], [3.938, 6.031, 13.753], [-1.299, 13.82, 13.88], [5.413, 3.654, 13.691], [0.26, 11.417, 13.683], [5.809, 7.496, 13.838], [0.574, 15.161, 13.972], [3.328, 1.889, 14.24], [-1.67, 9.612, 14.145], [1.117, 3.682, 14.665], [3.945, 11.124, 14.568], [-0.857, 5.681, 14.638], [1.897, 13.219, 14.665], [0.899, 1.021, 14.908], [3.907, 8.27, 14.894], [4.844, 13.766, 16.836], [9.716, 12.856, 16.592], [7.027, 11.777, 16.842], [5.494, 16.611, 16.734], [2.72, 15.728, 16.715], [7.622, 14.688, 16.98], [3.206, 18.518, 16.847], [8.194, 17.637, 16.889], [3.65, 21.327, 16.656], [8.623, 20.533, 16.821], [5.983, 19.426, 16.566], [3.939, 24.311, 16.858], [1.262, 23.473, 16.777], [6.26, 22.451, 16.733], [1.435, 26.448, 16.506], [6.52, 25.392, 16.808], [6.526, 13.361, 19.07], [3.796, 12.401, 18.981], [8.824, 11.482, 19.036], [7.036, 16.329, 19.071], [4.317, 15.36, 19.01], [9.352, 14.318, 19.01], [4.828, 18.223, 19.027], [2.079, 17.244, 19.046], [5.224, 21.06, 18.95], [2.531, 20.145, 19.03], [7.482, 19.225, 19.038], [5.614, 23.983, 19.017], [2.9, 23.008, 19.038], [7.902, 22.122, 18.997], [3.245, 25.931, 19.028], [0.592, 25.021, 18.982], [8.239, 13.049, 21.266], [5.524, 12.083, 21.266], [2.809, 11.118, 21.266], [8.677, 15.945, 21.266], [5.962, 14.98, 21.266], [3.247, 14.014, 21.266], [6.4, 17.876, 21.266], [3.685, 16.91, 21.266], [6.837, 20.772, 21.266], [4.122, 19.807, 21.266], [1.407, 18.841, 21.266], [7.275, 23.668, 21.266], [4.56, 22.703, 21.266], [1.845, 21.738, 21.266], [4.998, 25.599, 21.266], [2.283, 24.634, 21.266], [4.911, 13.692, 23.569], [9.903, 12.727, 23.569], [7.188, 11.762, 23.569], [5.349, 16.589, 23.569], [2.634, 15.623, 23.569], [7.626, 14.658, 23.569], [3.072, 18.519, 23.569], [8.064, 17.554, 23.569], [3.509, 21.416, 23.569], [8.501, 20.45, 23.569], [5.786, 19.485, 23.569], [3.947, 24.312, 23.569], [1.232, 23.346, 23.569], [6.224, 22.381, 23.569], [1.67, 26.243, 23.569], [6.662, 25.277, 23.569]]}, "run_times": ["search of a film's placings with PET-MAD (160 atoms): 242 s on 16 vCPUs (AMD EPYC).", "r²SCAN+rVV10 relaxation of a slab, 5 runs (64 to 160 atoms): 34 to 796 s each on 16 vCPUs (AMD EPYC, Intel Xeon).", "r²SCAN+rVV10 levels of a slab (160 atoms): 64 s on 16 vCPUs (AMD EPYC)."]}